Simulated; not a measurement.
{"formula": "YbAuSi", "space_group": "Imm2", "property": "optical response and colour of a metal", "method": {"name": "r²SCAN", "program": "dft", "known_error": "In our tests on 21 metals, its reflectance near 633 nm missed the measured one by 4 percentage points in the median, but by 19 to 28 in copper, TiN and AuAl₂, and in an earlier test by 38 in VN."}, "notes": ["The spectrum is that of independent particles, without local fields or spin–orbit coupling. The free electrons' damping isn't calculated, but taken as 0.1 eV. The transitions between bands are smeared by 0.1 eV, and their lifetimes, which would smooth peaks and dips, are left out.", "A reflectance is a flat surface's at normal incidence, and the colour is that of its mirror reflection in daylight. They and ε are means over polarisations. The film is free-standing and has that mean ε, and the sunlight is AM1.5G. The sphere is far smaller than the wavelength, and a value for a range is a mean over photon energy. The dip is the lowest clear local minimum from 390 to 750 nm, and its place is only rough.", "r²SCAN puts the filled d bands of Au too high, so any transitions from them begin too low, in a true metal by some tenths of an eV. Correlation, which makes the electrons of a narrow f band heavier, is left out, so the real plasma energies are probably lower. r²SCAN misplaces the f levels of Yb, so the transitions from or to them are unreliable.", "The lowest plasmon is taken as the first energy at which ε₁ rises through zero with an ε₂ under 2, or under 5 if that zero is sharp. The strongest peak of energy loss can lie far higher. Over 8 eV ε₁ often grazes zero, so the plasmon can be many eV wide, and another zero could have counted. Its energy hasn't been tested against measurement.", "The remaining notes are on the crystal's structure and ground state.", "r²SCAN binds trivalent Yb too weakly, by about 0.6 eV for each Yb atom beyond its usual error, and divalent YbCl₂ by 0.4, in our tests against measurement. It also puts Yb's filled 4f levels too high, which narrows the gap of a compound of divalent Yb or closes it."], "caution": "The crystal's structure or ground state is in some doubt; see the notes after the results.", "values": {"unscreened_plasma_energy_of_free_electrons_eV": 3.19, "least_unscreened_plasma_energy_over_polarisations_eV": 2.75, "polarisation_of_plasmon_and_onset": "along b", "lowest_plasmon_eV": 13.87, "interband_onset_eV": null, "reflectance_percent": {"450 nm": 42, "550 nm": 43, "633 nm": 46, "650 nm": 46}, "permittivity_at_633_nm": {"ε1": 3.7, "ε2": 15}, "dip_in_reflectance": {"wavelength_nm": 460, "reflectance_percent": 42}, "interband_ε2": {"0.5 eV": 63, "0.75 eV": 41, "1 eV": 20, "1.25 eV": 15, "1.5 eV": 17, "2 eV": 14, "3 eV": 15, "5 eV": 8.5}, "colour_CIELAB": {"L*": 72, "a*": -2, "b*": 1, "C*": 2}, "sunlight_absorbed_by_an_opaque_piece_percent": 49, "daylight_through_a_10_nm_film_percent": 30, "width_of_hyperbolic_range_eV": 0.0, "absorption_of_a_small_sphere_in_water_um2_per_um3": {"400 to 700 nm": 14, "700 to 1350 nm": 7.5}, "mean_interband_ε2_from_800_to_2500_nm": 29}, "structure": {"cell": {"a": 4.4, "b": 7.039, "c": 7.563}, "sites": [["Yb", "2a", 0, 0, 0], ["Yb", "2b", 0, 0.5, 0.07], ["Au", "4d", 0, 0.2231, 0.3706], ["Si", "4d", 0, 0.3165, 0.7014]], "relaxed_in": "r²SCAN", "starting_structure": "a measured one from the Crystallography Open Database"}, "ground_state": {"method": "r²SCAN", "program": "dft", "energy_above_hull_meV_per_atom": 0, "magnetic_order": "none"}, "notes_on_the_results": {"notes": ["The free electrons' plasma energy is 3.19 eV (3.2 along a, 3.5 along b and 2.7 along c). The plasmon is given for light polarised along b, where the crystal conducts best. That polarisation's ε₁ first rises through zero at 1.28 eV, but with an ε₂ of 11 that is too damped to count as a plasmon. The lowest zero that is sharp, or has little loss, is the plasmon at 13.87 eV.", "For light polarised along b, the ε₂ of the transitions between bands is already over 1 at 0.3 eV, the lowest energy that is looked at, so no onset is given. A clear window, in which it stays under 1 just above the plasmon, is looked for only where the plasmon lies under 5 eV.", "At 633 nm, depending on the polarisation, it reflects 45% along a, 42% along b and 49% along c, a contrast of 7 points.", "The absorption of a small sphere of it in water has no strong, clear peak between 0.5 and 5 eV, but rises to 60 μm² per μm³ by 5 eV. The sphere's plasmon needs ε₁ near −3.5 and a small ε₂.", "From 3.00 eV to 3.42 eV, ε₁ is negative for one polarisation and positive for another, and that is the widest of several such stretches. But to count as hyperbolic it has to be larger in size than ε₂ in both, and no such range is 0.05 eV wide. Within that stretch it comes nearest at 3.12 eV, where ε is 2.8 + 15i along a, −0.80 + 12i along b and 3.6 + 17i along c.", "The remaining notes are on the crystal's structure and ground state.", "Spin–orbit coupling takes the ground state's density of states at the Fermi level from 0.52 to 1.14 per eV per atom. So large a change may come from a sharp peak, and is then unreliable."]}, "run_times": {"this_property": ["r²SCAN single point with independent-particle optics (6 atoms, 540 k-points, 45 empty bands): 16 min on 4 vCPUs (AMD EPYC)."]}}